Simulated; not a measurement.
{"formula": "K3Ta2AsS11", "space_group": "Cc", "property": "surface energy and band edges", "of": {"face": "(0 0 1)", "terminations": ["K, with 3 S at 0.31 Å beneath it as cut", "S, with S at 0.50 Å and S at 1.28 Å beneath it as cut"]}, "method": {"name": "r²SCAN on a slab", "program": "dft"}, "notes": ["The cut breaks 13.1 K–S (3.24 to 3.94 Å), 1.1 As–S (2.28 Å) and 1.1 Ta–S (2.48 Å) bonds per nm², besides 1.1 K–S (4.04 Å) contacts, for the two new faces together.", "The slab's two sides differ, so its energy and stress are their means, and any pair of numbers is in the order of the terminations.", "The slab is bare and stoichiometric. A learned potential (PET-OMat) chose its cut.", "The values leave out spin–orbit coupling.", "The remaining notes are on the crystal's structure and ground state.", "The gap in r²SCAN is typically 20 to 30% too narrow, by our tests."], "caution": "Some of these results are doubtful; see the notes after them.", "values": {"mean_surface_energy_J_per_m2": null, "ionisation_energy_eV": null, "electron_affinity_eV": null}, "structure": {"cell": {"a": 14.444, "b": 12.679, "c": 9.607, "beta": 99.81}, "sites": [["K", "4a", 0, 0.0661, 0], ["K", "4a", 0.1236, 0.413, 0.7592], ["K", "4a", 0.2455, 0.0709, 0.6598], ["Ta", "4a", 0.1998, 0.23, 0.2801], ["Ta", "4a", 0.3892, 0.2914, 0.098], ["As", "4a", 0.4626, 0.1496, 0.8344], ["S", "4a", 0.0368, 0.1667, 0.6865], ["S", "4a", 0.0974, 0.3024, 0.0721], ["S", "4a", 0.1176, 0.3488, 0.4263], ["S", "4a", 0.1327, 0.0803, 0.3324], ["S", "4a", 0.2048, 0.2047, 0.0263], ["S", "4a", 0.3028, 0.4562, 0.0386], ["S", "4a", 0.3077, 0.4066, 0.2444], ["S", "4a", 0.3315, 0.2506, 0.4795], ["S", "4a", 0.3668, 0.1666, 0.3103], ["S", "4a", 0.4001, 0.3104, 0.844], ["S", "4a", 0.4066, 0.0993, 0.0324]], "relaxed_in": "r²SCAN", "starting_structure": "a measured one from the Crystallography Open Database", "slab": {"atoms": 102, "thickness_A": 28.4, "surface_cell": {"a": 9.61, "b": 9.61, "gamma": 97.4}}}, "ground_state": {"method": "r²SCAN", "program": "dft", "energy_above_hull_meV_per_atom": 0, "magnetic_order": "none"}, "notes_on_the_results": {"notes": ["As cut, the slab has an electric field inside, from a polar cut or from charge that passes between its sides, and it wasn't relaxed. Another termination of this face needn't have one. Such a field tilts a slab's levels, and makes its energy depend on its thickness. So its figures are unreliable, and none is given as a value.", "The remaining notes are on the crystal's structure and ground state.", "Its volume ends 5% larger than in the measured structure from which it began, which is beyond the usual error."], "on_the_method": {"known_error": "None applies, since it gives no value."}}, "run_times": {"this_property": ["The learned potential PET-OMat, first guess at the structure, which DFT may not use (34 atoms): 16 s on 4 vCPUs (AMD EPYC).", "The learned potential PET-OMat, screening and relaxations of candidate slabs, 4 runs (at most 128 atoms): from 81 s (1 face) to 8.2 min (13 faces) on 16 vCPUs, summing to 13 min.", "r²SCAN relaxation in a fixed cell, 6 runs (4 k-points, cell with vacuum): from 67 s (68 atoms, 8 steps) to 3.1 min (102 atoms, 11 steps) on 16 vCPUs (Intel Xeon), summing to 12 min.", "r²SCAN single point, 26 runs: from 18 s (34 atoms, 24 k-points) to 11 min (102 atoms, 36 k-points, cell with vacuum) on 16 vCPUs (Intel Xeon), summing to 74 min.", "r²SCAN single point with band energies, 3 runs (102 atoms, bands at 14 k-points, cell with vacuum): from 3.8 min to 4.7 min (both of those: 6 k-points) on 16 vCPUs (Intel Xeon), summing to 13 min.", "r²SCAN single point with band energies, 2 runs (34 atoms, 12 k-points, bands at 1 k-point): 49 s each on 4 vCPUs (Intel Xeon).", "HSE06 single point with band energies (34 atoms, 12 k-points, bands at 3 k-points): 68 s on 32 vCPUs (Intel Xeon).", "HSE06 single point, 3 runs (68 atoms, cell with vacuum): from 1.7 min (2 k-points) to 5.1 min (4 k-points) on 16 vCPUs (Intel Xeon), summing to 9.5 min.", "Together these used 33 vCPU-hours.", "These runs were for 8 cuts of its faces together."]}}